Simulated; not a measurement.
{"formula": "CdS", "space_group": "P6_3mc", "property": "Bader charges", "method": {"name": "r²SCAN+rVV10, with Bader's analysis of the density", "program": "our DFT code", "known_error": "In our tests on over 100 crystals, our DFT code's and VASP's mean charges of an element differed by 0.01 e in the median, and by about 0.3 e at most, in perchlorates, where our DFT code's match a calculation with all the electrons."}, "notes": ["A Bader charge is not an oxidation state: in a salt it's usually smaller, and in an alloy it also counts how the atoms share the space.", "Our own script averages the atoms' charges, and gives any maximum of the density on a bond between two like atoms of a non-metal or metalloid to those atoms.", "The remaining notes are on the crystal's structure and ground state.", "The gap in r²SCAN+rVV10 is typically 20 to 30% too narrow, by our tests."], "structure": {"cell": {"a": 4.146, "c": 6.731}, "sites": [["Cd", "2b", "1/3", "2/3", 0], ["S", "2b", "1/3", "2/3", 0.3773]], "relaxed_in": "r²SCAN+rVV10", "starting_structure": "a measured one from the Crystallography Open Database"}, "values": {"mean_charges_e": {"Cd": 0.94, "S": -0.94}, "mean_basin_volumes_Å3": {"Cd": 20.5, "S": 29.6}}, "ground_state": {"method": "r²SCAN+rVV10", "program": "our DFT code", "energy_above_hull_meV_per_atom": 0, "magnetic_order": "none"}, "run_times": {"this_property": ["Our DFT code, r²SCAN+rVV10 single point with Bader charges (4 atoms, 486 k-points): 12 s on 4 vCPUs (AMD EPYC)."]}}